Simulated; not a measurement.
{"material": "amorphous Tb₀.₇Ba₀.₃O₀.₉₈N₀.₂₅ on 4H-SiC", "family": "amorphous insulators on GaN and silicon carbide", "design": {"channel": "4H-SiC", "host": "Tb", "guest": "Ba", "share": 0.3, "nitrogen": 0.2}, "what": "band alignment of amorphous Tb₀.₇Ba₀.₃O₀.₉₈N₀.₂₅ on 4H-SiC(0001)", "method": "The line-up is the mean of 9 stacks in r²SCAN, and the insulator's edges are the median of 4 vibrating cells in dielectric-dependent PBE0. All were quenched with the learned potential PET-MAD. The channel's edges are HSE06's, with spin–orbit coupling. The code is our DFT code, but for the channel's lattice and spin–orbit shift and the permittivity, which are VASP's. The interfaces are abrupt, with no interlayer. A stack has a gap if r²SCAN gives it over 0.3 eV at its one k-point. The others are averaged in, and the barriers are unsound if they are the majority. VASP is version 6.6.1, in our patched build r9 for the channel, and its unpatched build for the permittivity. Stacks and cells of the glass are tested by their structures, with limits of our own, and those that fail are left out of the means. A stack fails if no chain of bonds leads through its insulator, if it holds a molecule of N₂, or if it partly crystallised. A cell of the glass fails for either of the last two reasons, and also counts as partly crystallised if neighbouring cations' bond-order vectors q₆ overlap by over 0.5 on average. One with a bond between two anions is also run in r²SCAN on 2×2×2 k-points, and fails unless it has a gap of at least 0.5 eV there. Any that fail several tests are counted under only one. The method's own check against measurements was made without these tests. The optical permittivity is from r²SCAN in VASP.", "check_against_measurements": {"summary": "Barriers for holes were compared with 18 photoemission values from three groups, mostly of simple oxides on GaN. A change of insulator within one group's values was 0.63 eV off, against 1.03 eV for predicting no change, but among the metal oxides alone it was hardly better than predicting no change. Barriers for electrons failed the same check (1.6 eV off, no better than no change), and oxynitrides, the interface's own dipole and the other properties are unchecked.", "properties": {"barrier for holes": {"bar": "missed, with an error in a change of 0.63 eV, where 0.5 was allowed and predicting no change gives 1.03", "least_change_taken_as_resolved": "0.65 eV"}}, "failed": {"barrier for electrons": "an error in a change of 1.63 eV, against a bar of 0.50 and 1.60 for predicting no change"}}, "known_limit": "Against 12 measured cases on GaN and SiC, ten of this method's conduction edges were within about 0.8 eV, as often high as low. MgO's was about 3 eV too low, and that of an oxide of Al and Ti 1.5 eV too high. So a change in the barrier for electrons between insulators was no better than predicting none. Where our DFT code holds a lanthanide's 4f shell in the core, it uses pslibrary's PAW files with an added f projector. That projector was set by agreement with VASP, so a repeat in VASP isn't wholly independent.", "caveats": ["The learned potential treated Tb as Y. DFT has Tb with its 4f shell in the core, so the edges leave out any 4f levels.", "By our own rule, a cell is partly crystallised if its cations' strongest Bragg peak is over half a perfect crystal's. Glassy ones have 0.15 to 0.4 of it, and some lie between.", "The hybrid's gaps of these glasses can miss those of real films by about 2 eV either way. Silica's is 9.9 eV against a measured 8.9 (Afanas'ev and Stesmans, 2000), and MgO's barriers on GaN are 2.3 eV for holes and 0.1 for electrons, against a measured 1.2 and 2.8 (Supardan and colleagues, 2019)."], "percent_of_stacks_with_a_gap": 88.889, "channel_gap_ev": 3.137, "values": {"electron_barrier_ev": -0.113, "hole_barrier_ev": 0.15, "insulator_gap_ev": 3.174, "density_g_cm3": 6.688, "optical_permittivity": 4.172}, "standard_errors_of_sampling": {"electron_barrier_ev": 0.204, "hole_barrier_ev": 0.197, "insulator_gap_ev": 0.142, "density_g_cm3": 0.069, "optical_permittivity": 0.034}, "tests_of_the_structures": {"stacks": {"calculated": 10, "passed": 9, "partly_crystallised": 1}, "cells_of_the_glass": {"calculated": 6, "passed": 4, "with_too_small_a_gap": 1, "partly_crystallised": 1}}, "definitions": "The barrier for holes is the channel's valence edge less the insulator's, and that for electrons is the insulator's conduction edge less the channel's. By our own rule, the glass's valence edge passes over one filled level for every 20 anions, which in oxides usually puts it 0.2 to 0.7 eV under the highest, and with nitrogen can put it further. Its conduction edge passes over up to as many empty levels that are spread over fewer than ten atoms.", "run_times": ["r²SCAN and HSE06 on the channel's crystal in our DFT code (8 atoms): 8 s on 16 vCPUs (Intel Xeon).", "melt, quench and vibrations of the glass with PET-MAD, 6 runs (96 atoms): 1,498 to 1,754 s each on 4 vCPUs (AMD EPYC).", "r²SCAN relaxation of the glass in our DFT code, 6 runs (96 atoms): 163 to 958 s each on 16 vCPUs (AMD EPYC, Intel Xeon).", "levels of the glass in our DFT code, once with HSE06 and twice with dielectric-dependent PBE0, 6 runs (96 atoms): 318 to 675 s each on 16 vCPUs (AMD EPYC, Intel Xeon).", "melt and quench of the insulator on the channel with PET-MAD, 10 runs (268 atoms): 740 to 1,811 s each on 16 vCPUs (AMD EPYC, Intel Xeon).", "r²SCAN relaxation of the stack in our DFT code, 10 runs (364 atoms): 273 to 986 s each on 16 vCPUs (AMD EPYC, Intel Xeon).", "r²SCAN bands of the glass on 2×2×2 k-points in our DFT code (96 atoms): 32 s on 16 vCPUs (AMD EPYC)."]}